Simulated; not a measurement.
{"molecule": "MoCl5(NMe3)", "what": "The cross section and rate for the ionisation of pentachloro(trimethylamine)molybdenum by electrons, with its polarisability, in the gas", "formula": "C3H9Cl5MoN", "ligands": {"NMe3": "trimethylamine"}, "about": "Each species is calculated as one molecule in vacuum, in its lowest form found. Molecules are chosen to fill series, and some have never been made.", "series": ["The ions of MCl5(NMe3), in the gas", "The ions of MoCl5L (L neutral), in the gas"], "method": {"structure": "The lowest form found of the neutral, a doublet, from starts that the learned potential OrbMol-v2 proposed. It was relaxed in ωB97X-D3(BJ), in PySCF.", "cross_section": "The binary-encounter-Bethe (BEB) model of Kim and Rudd (Phys. Rev. A 50, 3954), a formula with no fitted constant, on the binding and kinetic energies of Hartree–Fock orbitals from PySCF 2.15.1. Those are in def2-TZVP. The level with the largest share (63%) of the orbital that ωB97X-D3(BJ)'s ion lacks is moved to ωB97M-V's vertical ionisation energy, as is any that lies above that, and the others keep Hartree–Fock's energies, which are often too deep. The rates depend strongly on those levels, so they're rougher than the peak. It's the total over all the ions that a collision gives, but leaves out excitation followed by autoionisation. Orbitals of like energies are listed together. Atoms beyond Ne have that basis uncontracted, and SBKJC core potentials, after Huo and Kim (Chem. Phys. Lett. 319, 576). Ionisation from those cores is left out.", "on_G₀W₀'s_levels": "The same sum, on ωB97X-D3(BJ)'s orbitals in that basis, with their binding energies from PySCF's G₀W₀ (density-fitted, by analytic continuation), and with no level moved. Each estimates a band of the photoelectron spectrum, without spin–orbit coupling, though beyond about 20 eV a real band often breaks up into satellites. Levels that DFT puts deeper than 40 eV only keep DFT's energies, and are marked so. A level's make-up is Löwdin's, in the free atoms' orbitals. Each spin has levels of its own, which only roughly stand for the ion's multiplets.", "dipole_and_polarisability": "ωB97M-V without its VV10 term, in PySCF, with all electrons in x2c-TZVPPall and diffuse functions. The polarisability is the electronic part alone, from the dipole in small static fields."}, "checks_against_measurements": ["On 1 measured peak cross section of a transition metal's compound, BEB on Hartree–Fock's levels is off by 0.30 Å² (2.0%), but that is too few to judge. BEB on G₀W₀'s levels is off by 9.7%.", "The rates, and the cross sections away from the peak, aren't checked.", "On 23 measured first photoelectron bands of transition metals' compounds (mostly closed shells), G₀W₀ is off by a mean of 0.25 eV (2.6%) and at most 0.7 eV, which passes the limit of 5% that was set beforehand. Their deeper levels aren't checked.", "On 16 measured polarisabilities (of hydrides, halides, three metallocenes and OsO4), ωB97M-V is off by a mean of 0.31 Å³ (3.6%), which passes the limit of 6% that was set beforehand, as do its trends. It had no case like this one, so this counts as unchecked."], "doubts": ["Some of these results are doubtful; see the notes after them."], "vertical_ionisation_energy_eV": {"ωB97M-V": 8.96, "PBE0-D3(BJ)": 8.56, "r²SCAN-D4": 8.17, "B2GP-PLYP-D3(BJ)": 8.1}, "Hartree–Fock_orbitals_[binding_eV,kinetic_eV,electrons]": [[11.5, 26.0, 3], [11.6, 36.3, 1, "moved to the ionisation energy"], [12.0, 26.3, 5], [12.1, 33.7, 1], [12.2, 27.5, 3], [12.4, 24.9, 1], [12.4, 31.5, 1], [13.4, 27.2, 2], [13.8, 25.0, 3], [14.1, 23.0, 1], [14.2, 26.6, 2], [14.4, 27.9, 1], [14.9, 33.8, 3], [15.0, 24.3, 1], [15.0, 28.1, 4], [15.4, 28.3, 4], [16.1, 31.9, 1], [16.3, 27.4, 4], [16.6, 31.3, 1], [17.1, 39.9, 1], [18.4, 31.0, 4], [19.4, 26.9, 2], [23.5, 38.5, 2], [27.0, 36.7, 4], [29.0, 16.0, 4], [29.5, 16.2, 4], [30.3, 14.8, 2], [35.1, 46.2, 2], [54.3, 51.1, 2], [56.1, 50.9, 2], [57.3, 51.0, 2], [87.7, 33.5, 2], [307.0, 435.9, 6], [425.8, 602.0, 2]], "BEB_cross_section_Å²": {"10 eV": 0.0828, "12 eV": 0.34, "15 eV": 2.81, "20 eV": 9.38, "30 eV": 18.9, "50 eV": 27.0, "70 eV": 28.7, "100 eV": 28.0, "200 eV": 22.2, "500 eV": 13.0, "1000 eV": 7.84}, "its_peak": {"eV": 75, "Å²": 28.8}, "BEB_rate_coefficient_for_Maxwellian_electrons_m³_per_s": {"kT = 2 eV": {"value": 4.4e-16, "with_the_methods'_highest_and_lowest_ionisation_energies": [4.4e-16, 5.2e-16]}, "kT = 3 eV": {"value": 4.3e-15, "with_the_methods'_highest_and_lowest_ionisation_energies": [4.3e-15, 4.6e-15]}, "kT = 5 eV": {"value": 3.2e-14, "with_the_methods'_highest_and_lowest_ionisation_energies": [3.2e-14, 3.3e-14]}, "kT = 10 eV": {"value": 1.9e-13, "with_the_methods'_highest_and_lowest_ionisation_energies": [1.9e-13, 1.9e-13]}}, "on_G₀W₀'s_levels": {"G₀W₀_levels_[binding_eV,kinetic_eV,electrons,make-up]": [[9.0, 47.0, 1, "56% Cl 3p, 42% Mo 4d"], [10.4, 26.4, 3, "99% Cl 3p"], [10.8, 26.6, 2, "95% Cl 3p"], [10.9, 30.1, 4, "77% Cl 3p"], [11.0, 26.8, 3, "93% Cl 3p"], [11.2, 25.3, 1, "96% Cl 3p"], [11.2, 29.4, 1, "80% Cl 3p"], [12.1, 27.0, 2, "72% Cl 3p"], [12.4, 24.9, 2, "90% Cl 3p"], [12.7, 26.0, 3, "85% Cl 3p"], [13.2, 29.8, 1, "36% Cl 3p, 26% C 2p"], [13.3, 30.9, 1, "29% C 2p, 29% Cl 3p"], [13.6, 27.5, 5, "63% Cl 3p"], [13.6, 33.1, 1, "39% Cl 3p, 32% Mo 4d"], [13.8, 33.5, 4, "45% C 2p, 28% H 1s"], [13.9, 29.0, 3, "45% Cl 3p"], [14.7, 29.9, 2, "54% Cl 3p, 22% Mo 4d"], [14.9, 27.6, 4, "45% C 2p, 24% H 1s"], [16.9, 31.7, 4, "48% C 2p, 22% H 1s"], [17.5, 26.9, 2, "44% C 2p, 24% N 2p"], [20.9, 39.5, 2, "35% H 1s, 24% C 2s"], [23.7, 37.7, 4, "46% C 2s, 29% H 1s"], [24.1, 16.2, 4, "91% Cl 3s"], [24.6, 16.3, 4, "92% Cl 3s"], [25.2, 14.9, 2, "80% Cl 3s"], [29.8, 46.9, 2, "44% N 2s, 24% C 2s"], [48.4, 50.7, 2, "98% Mo 4p", "DFT's"], [49.5, 50.6, 4, "98% Mo 4p", "DFT's"], [76.5, 33.5, 2, "98% Mo 4s", "DFT's"], [280.9, 435.5, 6, "99% C 1s", "DFT's"], [394.5, 601.5, 2, "100% N 1s", "DFT's"]], "BEB_cross_section_Å²": {"10 eV": 0.0629, "12 eV": 1.16, "15 eV": 5.28, "20 eV": 13.4, "30 eV": 24.4, "50 eV": 32.9, "70 eV": 34.3, "100 eV": 33.0, "200 eV": 25.7, "500 eV": 14.8, "1000 eV": 8.9}, "its_peak": {"eV": 70, "Å²": 34.3}, "BEB_rate_coefficient_for_Maxwellian_electrons_m³_per_s": {"kT = 2 eV": 7.9e-16, "kT = 3 eV": 6.9e-15, "kT = 5 eV": 4.7e-14, "kT = 10 eV": 2.5e-13}, "agreement": "Its first level, at 9.04 eV, is 1% above ωB97M-V's vertical ionisation energy without its spin–orbit shift. Its peak is 19% above that on Hartree–Fock's levels, and its rate at kT = 3 eV is 63% above theirs."}, "in_ωB97M-V": {"dipole_moment_D": 5.36, "mean_polarisability_Å³": 25.5}, "atoms_in_ωB97X-D3(BJ)_Å": "Mo 0.000 0.000 0.000; Cl -0.251 0.389 2.212; Cl 0.914 2.121 -0.159; Cl -0.858 -2.122 0.237; Cl -1.998 0.772 -0.643; Cl 0.766 -0.411 -2.086; C 2.466 -2.155 -0.231; N 2.098 -1.013 0.644; C 3.180 -0.006 0.562; C 2.066 -1.549 2.027; H 3.374 -2.637 0.167; H 1.645 -2.882 -0.255; H 2.668 -1.804 -1.247; H 3.236 0.392 -0.459; H 2.967 0.821 1.249; H 4.143 -0.472 0.831; H 3.004 -2.093 2.228; H 1.970 -0.731 2.747; H 1.216 -2.233 2.138", "notes_on_the_results": {"doubts": ["ωB97M-V lies 0.40 eV outside the other functionals' range for the vertical ionisation energy, so the main value is unsure. In smaller compounds of transition metals where it did so, CCSD(T) usually lay towards the others."]}, "run_times": ["ωB97X-D3(BJ) relaxations of a neutral species, with its vibrations, and its single points in four functionals and with spin–orbit coupling, and its ions at that structure, its Hartree–Fock orbitals and its dipole in small fields, in PySCF (19 atoms): 2,828 s on 16 vCPUs (AMD EPYC).", "ωB97X-D3(BJ) single points of a neutral and its cation, with the neutral's Hartree–Fock orbitals and G0W0 levels, in PySCF (19 atoms): 1,062 s on 16 vCPUs (AMD EPYC)."]}